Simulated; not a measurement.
{"formula": "BiNiO(AsO4)", "space_group": "P-1", "property": "electric field gradients and quadrupole couplings", "method": {"name": "r²SCAN+U (U = 2.4 eV on Ni)", "program": "our DFT code", "known_error": "In our tests on 74 crystals, none a known magnet or with a U, 83 quadrupole couplings lay typically 10% from the measured ones, but small ones can be far off, and in four salts with nearly degenerate d orbitals Fe's Mössbauer splittings were mostly 1.6 to 3 times too large."}, "notes": ["The gradients are for atoms at rest. Vzz is the tensor's principal value of largest size. A coupling is the size of eQVzz/h, for the isotope's tabulated quadrupole moment Q (Stone, IAEA, INDC(NDS)-0833, 2021, and for Bi arXiv:2503.19488). A site's number counts its element's sites in the structure's order. The gradients are calculated with harder PAW data than usual, which can change the gradients at elements other than Bi by about a tenth.", "Spin–orbit coupling is left out, which can move the gradients at and beside Bi. In our tests it moved some heavy elements' by next to nothing, and Bi's in Bi₂Se₃ by over half.", "The gradient at Ni is less sure than the known error says. In our repeats of gradients over 0.3 × 10²¹ V/m² that passed our other checks, our DFT code's and VASP's sizes differed by over a quarter at 17 of 48 sites of Ni and 12 of 44 of Ir, against 4% of all others.", "The gradients are those of the magnetic state, whose order, uneven filling of the orbitals or slight distortion can give a site a gradient or an asymmetry that the structure's symmetry forbids. Where it makes a site's atoms differ, the largest is given. An NQR line leaves out the hyperfine field of that order, which would split it.", "The remaining notes are on the crystal's structure and ground state.", "In our tests on oxides of divalent Mn or Ni, the gap in r²SCAN with a U was mostly too narrow, by up to 1.8 eV.", "With spin–orbit coupling a gap in r²SCAN+U is usually too narrow, so it needn't be nearer the real one than the gap without.", "r²SCAN+U can choose the wrong magnetic order, or give one to a crystal that really has none."], "caution": "Some of these results are doubtful; see the notes after them.", "structure": {"cell": {"a": 5.249, "b": 6.73, "c": 6.842, "alpha": 111.31, "beta": 107.18, "gamma": 95.77}, "sites": [["Bi", "2i", 0.0948, 0.2656, 0.0345], ["Ni", "2i", 0.3323, 0.8647, 0.7379], ["As", "2i", 0.3419, 0.3127, 0.6109], ["O", "2i", 0.0826, 0.2754, 0.3745], ["O", "2i", 0.2326, 0.1515, 0.7255], ["O", "2i", 0.2691, -0.0013, 0.0475], ["O", "2i", 0.3675, 0.7383, 0.4299], ["O", "2i", 0.4159, 0.5817, 0.7967]], "relaxed_in": "r²SCAN+U (U = 2.4 eV on Ni)", "starting_structure": "a measured one from the Crystallography Open Database"}, "values": {"sites": {"Bi": {"Vzz_1e21_V_per_m2": -74.8, "asymmetry": 0.37, "Vzz_axis": "towards a neighbouring O", "isotope": "209Bi", "quadrupole_coupling_size_MHz": 763, "highest_NQR_line_MHz": 126}, "Ni": {"Vzz_1e21_V_per_m2": 2.55, "asymmetry": 0.24, "isotope": "61Ni", "quadrupole_coupling_size_MHz": 9.99, "highest_NQR_line_MHz": 5.04}, "As": {"Vzz_1e21_V_per_m2": -3.76, "asymmetry": 0.3, "isotope": "75As", "quadrupole_coupling_size_MHz": 28.2, "highest_NQR_line_MHz": 14.3}, "O1": {"Vzz_1e21_V_per_m2": 12.8, "asymmetry": 0.64, "isotope": "17O", "quadrupole_coupling_size_MHz": 7.92, "highest_NQR_line_MHz": 2.22}, "O2": {"Vzz_1e21_V_per_m2": 12.7, "asymmetry": 0.59, "isotope": "17O", "quadrupole_coupling_size_MHz": 7.88, "highest_NQR_line_MHz": 2.23}, "O3": {"Vzz_1e21_V_per_m2": 4.55, "asymmetry": 0.86, "isotope": "17O", "quadrupole_coupling_size_MHz": 2.82, "highest_NQR_line_MHz": 0.763}, "O4": {"Vzz_1e21_V_per_m2": 13.0, "asymmetry": 0.45, "isotope": "17O", "quadrupole_coupling_size_MHz": 8.07, "highest_NQR_line_MHz": 2.33}, "O5": {"Vzz_1e21_V_per_m2": 11.7, "asymmetry": 0.33, "isotope": "17O", "quadrupole_coupling_size_MHz": 7.22, "highest_NQR_line_MHz": 2.12}}}, "ground_state": {"method": "r²SCAN+U", "program": "our DFT code", "energy_above_hull_meV_per_atom": 0, "magnetic_order": "antiferromagnetic"}, "notes_on_the_results": {"notes": ["By Löwdin's projections, Bi's p orbital along the axis of Vzz holds 0.69 electrons, and the two across it 0.49 each on average. These counts move charge from anions to cations, so they compare only between sites with like neighbours, and to about 0.03 electron. They can explain a change of tens of percent in a gradient, but no smaller one.", "Where the asymmetry is near 1, Vzz's sign and axis say little.", "The remaining notes are on the crystal's structure and ground state.", "The ground state's band edges weren't searched for again with spin–orbit coupling, so its gap with that may be too wide."]}, "run_times": {"this_property": ["Our DFT code, r²SCAN+U single point with electric field gradients (32 atoms, 105 k-points, spin-polarised, 800 eV cutoff): 5.4 min on 16 vCPUs (Intel Xeon).", "Our DFT code, r²SCAN+U single point (32 atoms, 105 k-points, spin-polarised): 1.9 min on 16 vCPUs (AMD EPYC).", "Together these used 1.9 vCPU-hours."]}}